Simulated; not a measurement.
{"material": "amorphous SiO₂/largely crystalline HfO₂ with an oxide layer of 75% Ti and 25% Eu", "family": "dipole layers between amorphous silica and largely crystalline hafnia", "design": {"dopant": "Eu", "codopant": "Ti", "share": 75}, "added_cations_1e14_per_cm2": {"Eu": 1.81, "Ti": 5.44}, "method": "Learned potentials made this structure. NEP89 quenched the two films, and PET-MAD relaxed them, and then, with every mass set to 25 u, melted the middle of the stack at 5000 K, held it at 3200 K for 4.5 ps, cooled it to 1400 K in 9 ps and then to 100 K, and relaxed it. r²SCAN in VASP at 420 eV (PAW, Γ point, dipole correction) then relaxed it for up to 12 steps, towards 0.12 eV/Å. Atoms tagged 0 stayed where the potentials put them, and those tagged 2 moved as one body. A threshold shift is the vacuum step of a blank, which is the same stack with a layer of HfO₂, less this stack's. The learned potential is poor for open 4f shells, so it melted Y in place of Eu, and only the DFT relaxation tells the two apart. There Eu is trivalent, with its 4f electrons held in the core, so their levels are left out of the gap. Our DFT code has no PAW file of Eu, Gd or Yb with 4f in the core, so VASP calculated these cells. The undoped ones are our DFT code's.", "check_against_measurements": "This method missed its check: for six elements, differences between mean shifts were 0.32 V off, where 0.25 was allowed and predicting no change gives 0.44. That supports a large change's direction, and not its size. The other quantities are unchecked. No measured shift was compared for Eu. Measured with Ti alone, in other stacks: about +0.25 V for 1 nm of its oxide (Maeng et al., Applied Physics Letters 96, 082905, 2010).", "limits": "There is no silicon channel, gate metal or fixed charge, and the layer was put at the interface by hand. The potentials have no explicit long-range electrostatics. PET-MAD's energies favour large dipoles more than r²SCAN's do, so it probably exaggerates differences between layers. The slab's free faces can set its gap. The melt's height is fixed by an assumed volume for each oxide, which the added thickness mostly repeats.", "note": "This is one small glass. Its step scatters from glass to glass by 0.6 to 1.2 V, depending on the layer, so only the mean of many is a prediction. A state's shares are of its weight inside VASP's PAW spheres, and another division would give other shares.", "zero_of_the_shifts": "The blank only adds HfO₂ to HfO₂, which should shift nothing, yet its vacuum step lies 0.26 ± 0.05 V from that of the stack with no layer, for an unknown cause. So the zero of these shifts is unsure by about that much, and those from the blank were mostly more negative than the measured ones. This layer's mean shift is negative from the blank and positive from the stack with no layer, so the calculation doesn't show which way it moves a threshold.", "threshold_shift_of_all_cells_V": {"mean": -0.197, "standard_error": 0.057, "cells": 125, "mean_from_the_stack_with_no_layer": 0.061}, "r2SCAN": {"vacuum_step_hafnia_less_silica_eV": -1.308, "slab_gap_eV": 3.175, "highest_filled_state_shares": {"O": 0.87, "Si": 0.0, "Hf": 0.05, "Eu": 0.07, "Ti": 0.01}, "lowest_empty_state_shares": {"O": 0.1, "Si": 0.0, "Hf": 0.02, "Eu": 0.0, "Ti": 0.88}, "threshold_shift_V": -0.251, "largest_force_left_eV_per_angstrom": 0.097, "dopants": {"Eu": {"effective_coordination_number": 4.5, "oxygen_bond_angstrom": 2.261, "share_of_its_oxygens_on_Si": 0.4, "share_of_its_oxygens_on_Hf": 0.7}, "Ti": {"effective_coordination_number": 4.81, "oxygen_bond_angstrom": 1.906, "share_of_its_oxygens_on_Si": 0.32, "share_of_its_oxygens_on_Hf": 0.64}}, "Si_O_Si_bridges": 43, "oxygens_on_one_Si": 10, "O_O_bonds": 0}, "structure_from_the_learned_potentials": {"cell_angstrom": [10.5, 10.5, 29.0], "elements": "O O Si O O O O Si Si O O Si O O O Si O O Si Si Si O O Si O O O Si O O Si Si O O O O O Si Si O O O Si Si O O Si O O Si O O O O O O O O O Si O Si Si O O O O Si Si O O Si O Hf O Hf O Hf Hf O O Hf Hf O O O O Hf O O O O O O O Hf O Hf O Hf O Hf O O Hf O O Hf O O O Hf O Hf O O O O O Hf O O O Hf O O O O Hf Hf O Hf Hf Hf O O O Hf O O O O O Hf O Eu Eu Ti O O O O O O Ti Ti O Ti O O O Ti Ti O O O O", "tags": "01110100010100111001001000001100110001001010111011101010000110101111011111221112112122221122211211111212211122222222111112111212122112122221122211111111111111111111111", "positions_angstrom": [[2.293, 9.936, 7.191], [9.24, 1.051, 12.014], [6.553, 9.319, 13.496], [2.465, 5.831, 10.483], [10.026, 10.475, 7.396], [9.443, 9.065, 10.826], [7.614, 9.796, 6.087], [3.198, 8.731, 6.596], [0.568, 2.601, 8.664], [3.683, 3.507, 10.881], [9.346, 1.275, 5.299], [4.331, 10.326, 11.708], [1.461, 1.271, 8.672], [9.196, 4.045, 5.43], [6.016, 2.835, 11.906], [6.632, 6.333, 9.743], [0.924, 2.097, 17.81], [6.15, 9.936, 8.243], [1.002, 10.329, 8.09], [6.821, 4.242, 11.85], [3.392, 6.002, 7.472], [3.493, 7.612, 7.749], [8.175, 4.35, 12.712], [0.441, 7.893, 5.796], [5.853, 1.203, 6.281], [0.282, 7.858, 7.438], [1.754, 5.787, 7.539], [6.083, 5.442, 6.738], [7.948, 7.261, 9.722], [5.366, 0.316, 10.611], [0.398, 6.431, 8.248], [9.341, 2.633, 6.22], [5.584, 7.0, 10.834], [4.072, 3.418, 13.62], [2.081, 8.043, 5.524], [0.166, 2.857, 7.122], [4.703, 9.292, 6.114], [2.902, 4.428, 9.776], [6.062, 10.117, 6.626], [10.09, 9.16, 5.215], [3.853, 1.247, 12.41], [6.029, 2.026, 8.742], [1.983, 6.618, 11.834], [9.2, 10.286, 5.991], [1.089, 9.311, 9.341], [1.557, 3.766, 9.208], [1.563, 9.458, 10.861], [9.614, 5.577, 7.652], [1.075, 0.377, 11.414], [4.403, 2.79, 12.146], [10.114, 2.339, 9.97], [6.267, 6.156, 8.181], [6.755, 7.682, 13.598], [4.55, 5.86, 6.271], [1.235, 8.053, 11.63], [10.116, 6.56, 5.284], [7.469, 5.895, 5.965], [5.995, 3.833, 6.742], [8.076, 2.392, 7.199], [6.35, 0.562, 9.383], [7.431, 9.791, 12.268], [9.087, 5.544, 6.076], [0.109, 1.722, 11.442], [3.85, 4.76, 8.442], [3.378, 6.996, 12.565], [8.925, 6.821, 12.096], [7.851, 0.432, 9.913], [9.266, 7.453, 10.641], [6.465, 2.39, 7.224], [6.918, 4.833, 10.357], [10.482, 6.695, 9.801], [8.52, 10.336, 11.252], [8.352, 2.555, 18.194], [8.338, 0.932, 19.592], [4.644, 0.569, 21.776], [8.136, 1.831, 23.355], [9.973, 9.924, 20.121], [0.982, 5.92, 19.632], [2.465, 10.442, 16.571], [6.382, 2.982, 23.784], [8.479, 10.2, 18.047], [5.254, 8.542, 18.716], [9.882, 4.417, 22.252], [9.389, 6.15, 14.772], [4.643, 5.819, 21.77], [9.889, 0.54, 23.729], [1.132, 0.574, 21.771], [4.638, 7.078, 23.352], [2.884, 2.026, 19.387], [8.786, 7.096, 17.709], [9.891, 8.232, 23.782], [8.139, 8.547, 21.968], [4.64, 8.546, 21.963], [6.14, 9.829, 20.107], [1.239, 4.522, 18.198], [4.636, 1.831, 23.355], [1.183, 7.408, 18.394], [4.762, 5.487, 19.654], [9.722, 7.23, 20.04], [5.188, 4.481, 15.045], [4.571, 10.472, 17.98], [1.133, 1.832, 23.353], [4.102, 6.846, 18.274], [1.132, 3.298, 21.962], [1.135, 7.082, 23.348], [4.607, 6.416, 14.757], [9.767, 4.658, 19.879], [2.783, 3.282, 17.65], [6.392, 0.541, 23.726], [4.635, 3.293, 21.96], [2.885, 5.789, 23.714], [9.888, 9.669, 22.255], [8.131, 5.824, 21.771], [2.884, 4.412, 22.249], [8.133, 3.298, 21.964], [1.127, 5.822, 21.768], [5.9, 5.266, 12.808], [2.853, 5.053, 20.174], [6.267, 7.064, 19.758], [10.04, 8.574, 18.535], [1.055, 10.004, 17.991], [2.886, 8.229, 23.78], [2.943, 10.034, 20.161], [4.541, 0.911, 19.747], [10.062, 1.986, 19.9], [6.386, 5.789, 23.728], [3.472, 8.797, 16.224], [6.386, 8.231, 23.785], [3.372, 6.858, 16.275], [6.391, 9.664, 22.257], [8.144, 0.574, 21.773], [1.214, 0.761, 19.593], [8.037, 6.08, 19.624], [6.384, 4.416, 22.254], [6.362, 8.603, 17.235], [9.883, 2.983, 23.782], [2.886, 0.54, 23.722], [8.137, 7.079, 23.356], [2.885, 2.981, 23.78], [9.523, 4.402, 16.872], [1.579, 6.629, 15.54], [1.138, 8.549, 21.958], [9.882, 5.79, 23.724], [2.889, 9.665, 22.255], [6.541, 4.515, 20.176], [2.032, 2.14, 14.147], [6.616, 0.158, 16.819], [5.124, 7.006, 12.646], [3.729, 4.698, 16.399], [3.184, 9.522, 10.974], [3.185, 1.854, 16.317], [7.199, 5.117, 17.899], [1.236, 3.863, 15.164], [4.664, 3.745, 18.59], [8.044, 6.038, 13.53], [6.528, 3.351, 18.114], [7.078, 5.334, 15.17], [10.146, 3.297, 18.354], [6.078, 2.992, 16.412], [1.14, 5.686, 12.831], [0.845, 2.702, 12.436], [8.421, 5.695, 16.516], [0.702, 5.427, 14.596], [1.571, 0.216, 14.933], [6.672, 10.225, 14.768], [6.365, 1.712, 19.202], [5.003, 9.294, 12.82]]}, "structure_after_r2SCAN": {"cell_angstrom": [10.5, 10.5, 29.0], "elements": "O O Si O O O O Si Si O O Si O O O Si O O Si Si Si O O Si O O O Si O O Si Si O O O O O Si Si O O O Si Si O O Si O O Si O O O O O O O O O Si O Si Si O O O O Si Si O O Si O Hf O Hf O Hf Hf O O Hf Hf O O O O Hf O O O O O O O Hf O Hf O Hf O Hf O O Hf O O Hf O O O Hf O Hf O O O O O Hf O O O Hf O O O O Hf Hf O Hf Hf Hf O O O Hf O O O O O Hf O Eu Eu Ti O O O O O O Ti Ti O Ti O O O Ti Ti O O O O", "tags": "01110100010100111001001000001100110001001010111011101010000110101111011111221112112122221122211211111212211122222222111112111212122112122221122211111111111111111111111", "positions_angstrom": [[2.293, 9.936, 7.191], [9.218, 1.051, 11.996], [6.653, 9.349, 13.373], [2.444, 5.765, 10.558], [10.026, 10.475, 7.396], [9.537, 9.14, 10.715], [7.614, 9.796, 6.087], [3.198, 8.731, 6.596], [0.568, 2.601, 8.664], [3.752, 3.471, 10.829], [9.346, 1.275, 5.299], [4.375, 10.321, 11.692], [1.461, 1.271, 8.672], [9.196, 4.045, 5.43], [6.169, 2.87, 11.775], [6.714, 6.388, 9.707], [1.046, 2.301, 17.564], [6.15, 9.936, 8.243], [1.002, 10.329, 8.09], [6.987, 4.279, 11.782], [3.392, 6.002, 7.472], [3.493, 7.612, 7.749], [8.315, 4.382, 12.681], [0.441, 7.893, 5.796], [5.853, 1.203, 6.281], [0.282, 7.858, 7.438], [1.754, 5.787, 7.539], [6.083, 5.442, 6.738], [7.992, 7.37, 9.599], [5.406, 0.275, 10.584], [0.398, 6.431, 8.248], [9.341, 2.633, 6.22], [5.662, 7.022, 10.796], [4.271, 3.471, 13.526], [2.081, 8.043, 5.524], [0.166, 2.857, 7.122], [4.703, 9.292, 6.114], [2.913, 4.414, 9.784], [6.062, 10.117, 6.626], [10.09, 9.16, 5.215], [3.992, 1.28, 12.376], [6.029, 2.026, 8.742], [1.994, 6.602, 11.902], [9.2, 10.286, 5.991], [1.153, 9.32, 9.344], [1.572, 3.75, 9.21], [1.555, 9.463, 10.89], [9.614, 5.577, 7.652], [1.075, 0.406, 11.431], [4.567, 2.812, 12.062], [10.109, 2.342, 9.964], [6.267, 6.156, 8.181], [6.877, 7.735, 13.542], [4.55, 5.86, 6.271], [1.243, 8.037, 11.642], [10.116, 6.56, 5.284], [7.469, 5.895, 5.965], [5.995, 3.833, 6.742], [8.076, 2.392, 7.199], [6.374, 0.569, 9.363], [7.435, 9.702, 12.044], [9.087, 5.544, 6.076], [0.088, 1.746, 11.449], [3.85, 4.76, 8.442], [3.428, 7.034, 12.517], [8.971, 6.892, 11.962], [7.901, 0.492, 9.822], [9.306, 7.534, 10.531], [6.465, 2.39, 7.224], [7.105, 4.907, 10.307], [10.523, 6.712, 9.785], [8.556, 10.361, 11.148], [8.539, 2.805, 17.984], [8.56, 1.208, 19.389], [4.796, 0.849, 21.556], [8.288, 2.111, 23.135], [10.143, 10.207, 19.921], [1.151, 6.148, 19.44], [2.736, 10.514, 16.447], [6.534, 3.262, 23.564], [8.7, 10.473, 17.864], [5.471, 8.734, 18.426], [10.034, 4.697, 22.032], [9.525, 6.413, 14.623], [4.795, 6.099, 21.55], [10.041, 0.82, 23.509], [1.284, 0.854, 21.551], [4.79, 7.358, 23.132], [3.066, 2.22, 19.072], [8.999, 7.331, 17.527], [10.043, 8.512, 23.562], [8.291, 8.827, 21.749], [4.792, 8.826, 21.743], [6.235, 10.03, 19.88], [1.438, 4.709, 18.065], [4.788, 2.111, 23.135], [1.367, 7.649, 18.241], [4.91, 5.706, 19.449], [9.88, 7.508, 19.86], [5.401, 4.575, 14.884], [4.749, 10.642, 17.756], [1.285, 2.112, 23.134], [4.328, 7.014, 18.023], [1.285, 3.578, 21.742], [1.287, 7.362, 23.129], [4.789, 6.52, 14.581], [9.914, 4.932, 19.663], [2.899, 3.44, 17.309], [6.544, 0.821, 23.506], [4.788, 3.573, 21.74], [3.037, 6.069, 23.494], [10.04, 9.949, 22.035], [8.283, 6.104, 21.552], [3.036, 4.692, 22.03], [8.285, 3.577, 21.744], [1.279, 6.102, 21.549], [6.041, 5.295, 12.733], [3.015, 5.333, 19.984], [6.441, 7.273, 19.508], [10.226, 8.82, 18.368], [1.262, 10.221, 17.824], [3.038, 8.509, 23.56], [3.089, 10.305, 19.964], [4.709, 1.091, 19.518], [10.266, 2.268, 19.692], [6.538, 6.069, 23.508], [3.74, 8.876, 16.072], [6.538, 8.511, 23.565], [3.554, 6.952, 16.098], [6.543, 9.944, 22.038], [8.296, 0.854, 21.553], [1.399, 1.016, 19.383], [8.223, 6.339, 19.432], [6.536, 4.696, 22.034], [6.64, 8.845, 17.008], [10.035, 3.263, 23.562], [3.038, 0.82, 23.502], [8.289, 7.359, 23.136], [3.037, 3.261, 23.56], [9.883, 4.674, 16.486], [1.698, 6.662, 15.56], [1.29, 8.829, 21.738], [10.034, 6.07, 23.504], [3.041, 9.945, 22.035], [6.693, 4.748, 19.959], [2.199, 2.156, 14.009], [6.845, 0.472, 16.584], [5.186, 7.049, 12.619], [3.959, 4.855, 16.208], [3.173, 9.555, 11.03], [3.415, 1.912, 16.142], [7.502, 5.288, 17.729], [1.65, 3.89, 15.305], [4.821, 3.983, 18.371], [8.178, 6.139, 13.427], [6.682, 3.576, 17.983], [7.243, 5.476, 15.078], [10.33, 3.54, 18.131], [6.257, 3.157, 16.247], [1.217, 5.69, 12.982], [0.779, 2.756, 12.443], [8.622, 5.941, 16.332], [0.782, 5.385, 14.779], [1.811, 0.199, 14.814], [6.823, 10.392, 14.526], [6.551, 1.917, 19.006], [5.063, 9.285, 12.791]]}, "run_times": ["melt and quench of 2 cells with the learned potential PET-MAD, 64 runs (167 atoms): 2,162 to 5,588 s each on 4 vCPUs (AMD EPYC, Intel Xeon).", "r²SCAN relaxation in VASP, 128 runs (167 atoms): 905 to 18,581 s each on 16 vCPUs (AMD EPYC, Intel Xeon).", "HSE06 single point in VASP, 4 runs (167 atoms): 1,545 to 2,309 s each on 16 vCPUs (AMD EPYC)."]}